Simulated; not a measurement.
{"material": "amorphous SiO₂/largely crystalline HfO₂ with an oxide layer of 75% Yb and 25% Ba", "family": "dipole layers between amorphous silica and largely crystalline hafnia", "design": {"dopant": "Ba", "codopant": "Yb", "share": 75}, "added_cations_1e14_per_cm2": {"Ba": 1.81, "Yb": 5.44}, "method": "Learned potentials made this structure. NEP89 quenched the two films, and PET-MAD relaxed them, and then, with every mass set to 25 u, melted the middle of the stack at 5000 K, held it at 3200 K for 4.5 ps, cooled it to 1400 K in 9 ps and then to 100 K, and relaxed it. r²SCAN in VASP at 420 eV (PAW, Γ point, dipole correction) then relaxed it for up to 12 steps, towards 0.12 eV/Å. Atoms tagged 0 stayed where the potentials put them, and those tagged 2 moved as one body. A threshold shift is the vacuum step of a blank, which is the same stack with a layer of HfO₂, less this stack's. The learned potential is poor for open 4f shells, so it melted Lu in place of Yb, and only the DFT relaxation tells the two apart. There Yb is trivalent, with its 4f electrons held in the core, so their levels are left out of the gap. Our DFT code has no PAW file of Eu, Gd or Yb with 4f in the core, so VASP calculated these cells. The undoped ones are our DFT code's.", "check_against_measurements": "This method missed its check: for six elements, differences between mean shifts were 0.32 V off, where 0.25 was allowed and predicting no change gives 0.44. That supports a large change's direction, and not its size. The other quantities are unchecked. No measured shift was compared for Ba. No measured shift was compared for Yb.", "limits": "There is no silicon channel, gate metal or fixed charge, and the layer was put at the interface by hand. The potentials have no explicit long-range electrostatics. PET-MAD's energies favour large dipoles more than r²SCAN's do, so it probably exaggerates differences between layers. The slab's free faces can set its gap. The melt's height is fixed by an assumed volume for each oxide, which the added thickness mostly repeats.", "note": "This is one small glass. Its step scatters from glass to glass by 0.6 to 1.2 V, depending on the layer, so only the mean of many is a prediction. A state's shares are of its weight inside VASP's PAW spheres, and another division would give other shares.", "zero_of_the_shifts": "The blank only adds HfO₂ to HfO₂, which should shift nothing, yet its vacuum step lies 0.26 ± 0.05 V from that of the stack with no layer, for an unknown cause. So the zero of these shifts is unsure by about that much, and those from the blank were mostly more negative than the measured ones.", "threshold_shift_of_all_cells_V": {"mean": -0.688, "standard_error": 0.084, "cells": 128, "mean_from_the_stack_with_no_layer": -0.423}, "r2SCAN": {"vacuum_step_hafnia_less_silica_eV": 0.275, "slab_gap_eV": 3.399, "highest_filled_state_shares": {"O": 0.95, "Si": 0.0, "Hf": 0.05, "Yb": 0.0, "Ba": 0.0}, "lowest_empty_state_shares": {"O": 0.26, "Si": 0.05, "Hf": 0.05, "Yb": 0.55, "Ba": 0.08}, "threshold_shift_V": -1.775, "largest_force_left_eV_per_angstrom": 0.378, "dopants": {"Ba": {"effective_coordination_number": 4.98, "oxygen_bond_angstrom": 2.653, "share_of_its_oxygens_on_Si": 0.55, "share_of_its_oxygens_on_Hf": 0.55}, "Yb": {"effective_coordination_number": 5.0, "oxygen_bond_angstrom": 2.188, "share_of_its_oxygens_on_Si": 0.46, "share_of_its_oxygens_on_Hf": 0.58}}, "Si_O_Si_bridges": 41, "oxygens_on_one_Si": 14, "O_O_bonds": 0}, "structure_from_the_learned_potentials": {"cell_angstrom": [10.5, 10.5, 29.0], "elements": "O Si O O O O Si O O O Si O O O Si O O Si O Si O Si O O O Si O Si Si O Si Si O O O O Si O O O O O Si O O O O O Si Si Si Si O O O O O O O O Si O O Si Si Si O O Si O Si O O Hf O Hf Hf Hf Hf O Hf O Hf Hf O O Hf O Hf O Hf O Hf O O Hf O O O Hf O Hf O O O O O O O O O O Hf O O O O O O O O O O O Hf Hf Hf O Hf O O Hf O O O O Hf O Hf O Hf O O O O Yb O O Ba Yb O O O Yb O O Ba Yb Yb O O O Yb", "tags": "0101000010011010010001010111010000100011110111101101010110111110100100111122112212211212121122221111122122211221212221111222122111121211122221211111111111111111111", "positions_angstrom": [[2.121, 7.28, 5.123], [7.241, 8.773, 9.606], [10.264, 1.556, 7.858], [5.073, 1.259, 14.714], [2.691, 8.242, 7.612], [8.355, 8.876, 6.678], [4.831, 10.38, 6.007], [0.05, 10.174, 5.897], [6.211, 0.695, 12.439], [6.27, 8.581, 8.246], [0.687, 0.964, 6.634], [3.0, 8.86, 11.395], [1.072, 2.27, 9.918], [10.127, 7.461, 5.494], [2.538, 7.466, 10.76], [0.096, 8.623, 7.91], [5.405, 4.219, 6.273], [4.807, 5.734, 9.993], [1.073, 3.748, 7.463], [0.381, 2.865, 8.617], [3.674, 9.359, 5.428], [9.321, 3.864, 10.715], [3.021, 3.514, 5.6], [8.055, 7.365, 10.095], [0.8, 4.905, 5.139], [3.934, 4.122, 12.356], [4.032, 5.278, 13.468], [4.892, 1.308, 13.112], [0.868, 6.426, 5.707], [4.133, 4.49, 10.789], [1.425, 3.586, 5.888], [3.498, 0.993, 8.229], [4.831, 1.484, 5.533], [4.603, 10.494, 7.599], [8.284, 9.912, 9.21], [6.742, 6.724, 6.516], [9.913, 8.779, 6.448], [4.023, 2.496, 7.832], [3.334, 0.571, 9.801], [10.48, 4.519, 11.775], [7.232, 9.108, 13.77], [7.98, 4.723, 10.776], [6.857, 8.356, 6.76], [3.688, 6.873, 9.854], [1.964, 6.416, 11.829], [9.722, 3.892, 9.153], [5.913, 6.25, 11.018], [1.055, 6.288, 7.326], [0.303, 5.269, 15.34], [7.512, 6.236, 11.169], [1.317, 7.613, 8.216], [4.743, 5.607, 14.94], [0.813, 2.128, 5.485], [8.07, 3.434, 15.349], [2.126, 0.716, 7.377], [3.474, 0.7, 12.48], [10.238, 1.36, 13.886], [6.137, 9.443, 5.764], [8.7, 10.114, 11.875], [1.238, 7.612, 9.815], [2.755, 10.462, 11.196], [9.253, 2.335, 11.235], [1.001, 5.969, 16.568], [5.452, 5.758, 6.886], [7.149, 9.868, 12.324], [3.242, 7.932, 6.095], [4.287, 6.706, 6.28], [6.447, 9.116, 11.007], [4.372, 2.923, 6.288], [5.309, 5.519, 8.493], [1.326, 5.106, 12.5], [7.993, 6.418, 12.68], [7.625, 7.426, 19.667], [6.425, 2.385, 15.8], [2.534, 3.505, 21.856], [4.284, 4.919, 22.342], [4.062, 5.792, 18.313], [0.793, 0.746, 18.449], [4.284, 10.166, 22.355], [6.038, 6.031, 22.061], [6.027, 3.413, 19.69], [9.533, 3.501, 21.86], [0.784, 4.916, 22.342], [2.53, 8.532, 19.743], [7.848, 0.918, 16.049], [2.534, 0.779, 22.059], [9.48, 3.254, 19.709], [4.283, 8.792, 23.827], [0.783, 5.88, 18.628], [7.78, 3.544, 23.814], [7.932, 5.935, 18.374], [0.233, 3.683, 15.431], [9.535, 2.25, 23.444], [2.533, 8.753, 21.872], [4.28, 3.547, 23.812], [0.785, 10.165, 22.355], [4.551, 7.402, 19.482], [7.793, 4.707, 20.192], [4.304, 9.894, 20.173], [9.746, 1.946, 15.7], [7.426, 6.828, 16.576], [7.786, 4.917, 22.345], [0.783, 6.351, 23.872], [3.941, 5.961, 16.267], [4.284, 1.108, 23.872], [6.031, 3.507, 21.858], [6.031, 8.754, 21.872], [0.737, 4.623, 20.241], [7.685, 2.208, 19.768], [0.784, 1.107, 23.874], [0.787, 3.545, 23.812], [5.726, 6.866, 14.616], [2.534, 7.498, 23.451], [4.4, 2.179, 19.898], [7.789, 6.351, 23.875], [9.534, 0.774, 22.064], [6.036, 0.779, 22.061], [0.715, 2.139, 19.982], [2.429, 7.129, 18.273], [5.926, 2.082, 17.707], [2.502, 1.856, 18.198], [9.535, 6.029, 22.057], [9.532, 8.75, 21.87], [4.284, 6.352, 23.871], [6.049, 8.71, 19.748], [7.782, 10.164, 22.357], [6.034, 2.255, 23.442], [9.512, 4.656, 18.233], [2.544, 3.178, 19.767], [7.764, 9.915, 20.19], [2.425, 9.779, 18.158], [2.535, 2.255, 23.441], [0.815, 9.908, 20.197], [2.533, 6.031, 22.056], [1.207, 5.618, 13.985], [6.07, 9.557, 17.826], [9.562, 8.539, 19.755], [7.784, 1.106, 23.877], [9.536, 7.497, 23.451], [0.784, 8.792, 23.827], [6.036, 7.5, 23.453], [6.036, 4.936, 18.233], [7.779, 8.791, 23.828], [9.593, 1.991, 17.998], [9.676, 7.166, 18.215], [9.703, 0.465, 10.179], [9.635, 9.819, 18.223], [2.473, 4.558, 18.331], [9.807, 8.09, 12.944], [7.858, 0.647, 18.285], [0.792, 7.392, 20.097], [5.678, 4.286, 15.178], [4.842, 2.868, 12.675], [6.538, 8.515, 15.742], [1.137, 0.13, 11.389], [9.539, 6.223, 14.94], [0.864, 8.548, 16.439], [0.705, 2.085, 12.311], [7.588, 5.5, 14.759], [2.292, 3.757, 12.426], [4.267, 4.694, 20.177], [0.601, 0.634, 16.398], [4.221, 0.687, 18.403]]}, "structure_after_r2SCAN": {"cell_angstrom": [10.5, 10.5, 29.0], "elements": "O Si O O O O Si O O O Si O O O Si O O Si O Si O Si O O O Si O Si Si O Si Si O O O O Si O O O O O Si O O O O O Si Si Si Si O O O O O O O O Si O O Si Si Si O O Si O Si O O Hf O Hf Hf Hf Hf O Hf O Hf Hf O O Hf O Hf O Hf O Hf O O Hf O O O Hf O Hf O O O O O O O O O O Hf O O O O O O O O O O O Hf Hf Hf O Hf O O Hf O O O O Hf O Hf O Hf O O O O Yb O O Ba Yb O O O Yb O O Ba Yb Yb O O O Yb", "tags": "0101000010011010010001010111010000100011110111101101010110111110100100111122112212211212121122221111122122211221212221111222122111121211122221211111111111111111111", "positions_angstrom": [[2.121, 7.28, 5.123], [7.236, 8.836, 9.58], [10.264, 1.556, 7.858], [5.113, 1.391, 14.635], [2.691, 8.242, 7.612], [8.355, 8.876, 6.678], [4.831, 10.38, 6.007], [0.05, 10.174, 5.897], [6.13, 0.818, 12.281], [6.27, 8.581, 8.246], [0.687, 0.964, 6.634], [2.977, 8.941, 11.442], [1.1, 2.327, 9.919], [10.127, 7.461, 5.494], [2.612, 7.555, 10.724], [0.096, 8.623, 7.91], [5.405, 4.219, 6.273], [4.828, 5.828, 9.987], [1.073, 3.748, 7.463], [0.381, 2.865, 8.617], [3.674, 9.359, 5.428], [9.304, 3.924, 10.666], [3.021, 3.514, 5.6], [8.062, 7.444, 10.026], [0.8, 4.905, 5.139], [3.881, 4.272, 12.344], [3.983, 5.445, 13.432], [4.864, 1.45, 13.044], [0.868, 6.426, 5.707], [4.073, 4.624, 10.769], [1.425, 3.586, 5.888], [3.498, 0.993, 8.229], [4.831, 1.484, 5.533], [4.603, 10.494, 7.599], [8.244, 9.999, 9.162], [6.742, 6.724, 6.516], [9.913, 8.779, 6.448], [4.023, 2.496, 7.832], [3.314, 0.586, 9.793], [10.49, 4.585, 11.671], [7.169, 9.31, 13.72], [7.998, 4.821, 10.73], [6.857, 8.356, 6.76], [3.812, 7.063, 9.816], [2.101, 6.373, 11.654], [9.696, 3.883, 9.098], [5.952, 6.287, 11.02], [1.055, 6.288, 7.326], [0.296, 5.556, 15.223], [7.555, 6.337, 11.132], [1.317, 7.613, 8.216], [4.763, 5.851, 14.839], [0.813, 2.128, 5.485], [8.097, 3.695, 15.151], [2.126, 0.716, 7.377], [3.424, 0.831, 12.461], [10.191, 1.472, 13.79], [6.137, 9.443, 5.764], [8.633, 10.217, 11.809], [1.29, 7.695, 9.804], [2.713, 10.535, 11.206], [9.243, 2.403, 11.2], [1.102, 6.246, 16.391], [5.452, 5.758, 6.886], [7.079, 9.991, 12.248], [3.242, 7.932, 6.095], [4.287, 6.706, 6.28], [6.41, 9.174, 10.962], [4.372, 2.923, 6.288], [5.309, 5.519, 8.493], [1.288, 5.238, 12.415], [8.075, 6.58, 12.62], [7.681, 7.818, 19.48], [6.48, 2.634, 15.625], [2.587, 3.898, 21.653], [4.337, 5.312, 22.139], [4.125, 6.16, 18.193], [0.853, 1.114, 18.285], [4.337, 10.559, 22.152], [6.091, 6.424, 21.858], [6.089, 3.795, 19.524], [9.586, 3.894, 21.657], [0.837, 5.31, 22.139], [2.595, 8.909, 19.569], [7.916, 1.219, 15.898], [2.587, 1.172, 21.856], [9.541, 3.636, 19.524], [4.336, 9.186, 23.624], [0.843, 6.249, 18.448], [7.833, 3.937, 23.611], [7.997, 6.303, 18.234], [0.26, 3.957, 15.164], [9.588, 2.644, 23.24], [2.586, 9.146, 21.669], [4.333, 3.94, 23.609], [0.838, 10.558, 22.152], [4.61, 7.786, 19.317], [7.862, 5.098, 20.004], [4.361, 10.278, 19.99], [9.786, 2.211, 15.574], [7.376, 7.149, 16.46], [7.839, 5.31, 22.142], [0.836, 6.744, 23.669], [4.016, 6.351, 16.152], [4.338, 1.501, 23.669], [6.084, 3.9, 21.655], [6.084, 9.147, 21.669], [0.778, 5.012, 20.05], [7.746, 2.609, 19.562], [0.838, 1.5, 23.67], [0.84, 3.938, 23.609], [5.753, 7.071, 14.41], [2.587, 7.891, 23.248], [4.466, 2.581, 19.688], [7.842, 6.744, 23.672], [9.587, 1.167, 21.861], [6.089, 1.172, 21.858], [0.761, 2.529, 19.788], [2.497, 7.492, 18.111], [6.009, 2.411, 17.519], [2.553, 2.221, 18.036], [9.588, 6.422, 21.854], [9.585, 9.144, 21.667], [4.337, 6.745, 23.668], [6.102, 9.079, 19.591], [7.836, 10.558, 22.154], [6.087, 2.648, 23.239], [9.565, 5.015, 18.037], [2.596, 3.549, 19.589], [7.802, 10.3, 19.992], [2.498, 10.144, 17.982], [2.588, 2.648, 23.238], [0.883, 10.298, 20.008], [2.586, 6.424, 21.853], [1.044, 5.985, 13.782], [6.079, 9.915, 17.663], [9.618, 8.904, 19.566], [7.837, 1.499, 23.674], [9.589, 7.89, 23.248], [0.837, 9.185, 23.624], [6.089, 7.893, 23.25], [6.089, 5.304, 18.088], [7.832, 9.184, 23.625], [9.65, 2.343, 17.806], [9.726, 7.517, 18.039], [9.658, 0.526, 10.169], [9.704, 10.178, 18.05], [2.539, 4.933, 18.177], [9.772, 8.368, 13.104], [7.916, 1.004, 18.124], [0.849, 7.789, 19.885], [5.679, 4.523, 15.105], [4.805, 3.014, 12.628], [6.408, 8.749, 15.655], [1.098, 0.2, 11.39], [9.496, 6.503, 14.986], [1.054, 8.896, 16.299], [0.716, 2.213, 12.278], [7.595, 5.756, 14.657], [2.252, 3.884, 12.489], [4.32, 5.078, 20.003], [0.686, 0.971, 16.236], [4.281, 1.059, 18.229]]}, "run_times": ["melt and quench of 2 cells with the learned potential PET-MAD, 64 runs (163 atoms): 3,443 to 9,035 s each on 4 vCPUs (AMD EPYC, Intel Xeon).", "r²SCAN relaxation in VASP, 128 runs (163 atoms): 1,469 to 5,126 s each on 16 vCPUs (AMD EPYC, Intel Xeon).", "HSE06 single point in VASP, 4 runs (163 atoms): 1,320 to 2,649 s each on 16 vCPUs (AMD EPYC, Intel Xeon)."]}